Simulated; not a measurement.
{"formula": "RbZnSbBr6", "space_group": "P312", "property": "electric field gradients and quadrupole couplings", "method": {"name": "r²SCAN+rVV10", "program": "dft", "known_error": "In our tests on 74 crystals, 83 quadrupole couplings of various elements lay typically 10% from the measured ones, and within 25% four times in five, though small ones can be far off."}, "notes": ["The gradients are for atoms at rest. Vzz is the tensor's principal value of largest size. A coupling is the size of eQVzz/h, for the isotope's tabulated quadrupole moment Q (Stone, IAEA, INDC(NDS)-0833, 2021).", "Spin–orbit coupling is left out, which can move the gradients at and beside Sb. In our tests it moved some heavy elements' by next to nothing, and Bi's in Bi₂Se₃ by over half.", "The remaining notes are on the crystal's structure and ground state.", "The gap of a halide in r²SCAN+rVV10 is typically 25 to 35% too narrow, by our tests.", "With spin–orbit coupling a gap in r²SCAN+rVV10 is usually too narrow, so it needn't be nearer the real one than the gap without."], "values": {"sites": {"Rb": {"Vzz_1e21_V_per_m2": -2.09, "asymmetry": 0.0, "isotope": "87Rb", "quadrupole_coupling_size_MHz": 6.75, "highest_NQR_line_MHz": 3.37}, "Zn": {"Vzz_1e21_V_per_m2": -0.3, "asymmetry": 0.0, "isotope": "67Zn", "quadrupole_coupling_size_MHz": 0.888, "highest_NQR_line_MHz": 0.266}, "Sb": {"Vzz_1e21_V_per_m2": -0.29, "asymmetry": 0.0, "isotope": "121Sb", "quadrupole_coupling_size_MHz": 3.77, "highest_NQR_line_MHz": 1.13}, "Br": {"Vzz_1e21_V_per_m2": -21.0, "asymmetry": 0.71, "Vzz_axis": "at 90° to its shortest bond (to Zn)", "isotope": "79Br", "quadrupole_coupling_size_MHz": 157, "highest_NQR_line_MHz": 84.9}}}, "structure": {"cell": {"a": 7.013, "c": 7.409}, "sites": [["Rb", "1a", 0, 0, 0], ["Zn", "1d", "1/3", "2/3", 0.5], ["Sb", "1f", "2/3", "1/3", 0.5], ["Br", "6l", 0.0209, 0.3794, 0.2898]], "relaxed_in": "r²SCAN+rVV10", "starting_structure": "a calculated one from the Alexandria database"}, "ground_state": {"method": "r²SCAN+rVV10", "program": "dft", "energy_above_hull_meV_per_atom": 65, "magnetic_order": "none"}, "notes_on_the_results": {"notes": ["By Löwdin's projections, Br's p orbital along the axis of Vzz holds 1.96 electrons, and the two across it 1.77 each on average. These counts move charge from anions to cations, so they compare only between sites with like neighbours, and to about 0.03 electron. In our tests an imbalance of under 0.2 electron followed the gradient poorly."]}, "run_times": {"this_property": ["r²SCAN+rVV10 single point with electric field gradients (9 atoms, 150 k-points): 33 s on 4 vCPUs (Intel Xeon).", "r²SCAN+rVV10 single point (9 atoms, 150 k-points): 57 s on 4 vCPUs (Intel Xeon).", "Together these used 6.0 vCPU-minutes."]}}